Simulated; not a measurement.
{"formula": "VNi2Pd6", "space_group": "C2/m", "property": "relaxed structure and formation energy", "method": {"name": "r²SCAN", "program": "dft", "known_error": "On magnetic metals in our tests, it missed measured formation enthalpies by 0.08 eV per atom and volumes by 2% on average. Its competing phases and elements may have used any of our builds. Put on one zero, their energies agreed within 0.13 meV per atom in nine of ten, but about one magnetic run in fifty ended in another state."}, "notes": ["A learned potential took the relaxation's first steps, and DFT finished it. No distortion of lower symmetry was looked for, except any that an order of spins or orbitals brings, so the crystal may be unstable against one.", "The hull is built from a list of measured and predicted phases of these elements, in the same method. Most of those were relaxed by a learned potential and then loosely by DFT, which in a few left the potential's cell as it was.", "In our tests the cohesive energies of 22 transition metals missed by 0.4 eV per atom on average, and a compound carries its elements' errors in proportion.", "The states at the Fermi level are averaged over about 0.1 eV.", "A label such as Pd1 counts that element's sites, in the structure's order.", "The formation energy is relative to bcc V, ferromagnetic fcc Ni and fcc Pd (ferromagnetic in r²SCAN, unlike the real metal; the moments lower that metal by about 10 meV per Pd atom).", "Our list of phases has no other structure of this formula, so none was compared.", "r²SCAN can give a metal moments that are too large, or that the real one lacks, and can choose the wrong order."], "values": {"formation_energy_eV_per_atom": -0.103, "energy_above_hull_meV_per_atom": 55, "cohesive_energy_eV_per_atom": 4.39, "band_gap_eV": 0.0, "states_at_fermi_level_per_eV_per_atom": 0.93, "unenhanced_sommerfeld_coefficient_mJ_per_K2_per_mol_of_atoms": 2.2, "density_g_per_cm3": 10.76, "volume_Å3_per_atom": 13.84, "magnetic_order": "ferrimagnetic", "kind_of_order_is_decided_in_this_method": true, "net_moment_μB_per_formula_unit": 0.68, "dimensions_of_bonding": 3, "is_polar": false, "nearest_neighbours_Å": {"V–Pd": 2.56, "Ni–Pd": 2.59}, "neighbours": {"V": "8 Pd (2 at 2.56, 4 at 2.65 and 2 at 2.70 Å) and 4 Ni at 2.70 Å [cuboctahedron]", "Ni": "10 Pd at 2.59 to 2.74 Å and 2 V at 2.70 Å [cuboctahedron]", "Pd1": "1 V at 2.56 Å, 3 Ni (2 at 2.64 and 1 at 2.70 Å) and 8 Pd at 2.69 to 2.86 Å [cuboctahedron]", "Pd2": "3 Ni (1 at 2.68 and 2 at 2.73 Å) and 9 Pd at 2.68 to 2.78 Å [cuboctahedron]", "Pd3": "4 Ni (1 at 2.59, 1 at 2.64 and 2 at 2.74 Å), 3 V (2 at 2.65 and 1 at 2.70 Å) and 5 Pd (2 at 2.68, 2 at 2.69 and 1 at 2.72 Å) [cuboctahedron]"}, "shortest_distances_of_other_pairs_Å": {"Ni–Ni": 3.77, "V–V": 3.87}, "lowest_mixture_of_other_formulas": [{"formula": "VPd5", "space_group": "Cmmm", "share_of_atoms": 0.444, "formation_energy_eV_per_atom": -0.224, "structure_is_from": "Alexandria"}, {"formula": "VPd8", "space_group": "I4/mmm", "share_of_atoms": 0.333, "formation_energy_eV_per_atom": -0.173, "structure_is_by_analogy": true}, {"formula": "Ni", "share_of_atoms": 0.222}], "energy_above_that_mixture_meV_per_atom": 55}, "structure": {"cell": {"a": 8.427, "b": 3.872, "c": 7.988, "beta": 107.15}, "sites": [["V", "2a", 0, 0, 0], ["Ni", "4i", 0.3364, 0, 0.7805], ["Pd", "4i", 0.0013, 0, 0.6795], ["Pd", "4i", 0.3318, 0, 0.4439], ["Pd", "4i", 0.3356, 0, 0.1041]], "relaxed_in": "r²SCAN", "before_relaxation": {"source": "a calculated one from the Alexandria database", "space_group": "C2/m", "cell": {"a": 8.541, "b": 3.859, "c": 8.111, "beta": 107.55}, "sites": [["V", "2a", 0, 0, 0], ["Ni", "4i", 0.3411, 0, 0.7878], ["Pd", "4i", 0.0004, 0, 0.68], ["Pd", "4i", 0.3317, 0, 0.4434], ["Pd", "4i", 0.3331, 0, 0.106]]}}, "run_times": {"relaxation_and_ground_state": ["The learned potential PET-OMat, first guess at the structure, which DFT may not use (9 atoms): 14 s on 4 vCPUs (Intel Xeon).", "r²SCAN single point (9 atoms, 72 k-points, spin-polarised): 5.6 min on 4 vCPUs (Intel Xeon).", "r²SCAN relaxation (9 atoms, 300 k-points, spin-polarised, 6 steps): 33 s on 16 vCPUs (Intel Xeon).", "r²SCAN single point (9 atoms, 384 k-points, light settings): 17 s on 4 vCPUs (Intel Xeon).", "r²SCAN single point, 13 runs (spin-polarised): from 14 s (9 atoms, 384 k-points, light settings) to 81 s (18 atoms, 192 k-points, light settings) on 16 vCPUs, summing to 8.3 min.", "r²SCAN single point with band energies, 2 runs (9 atoms, 768 k-points, spin-polarised): 30 s (bands at 267 k-points) and 38 s (bands at 266 k-points) on 16 vCPUs (AMD EPYC).", "Together these used 3.1 vCPU-hours."]}}